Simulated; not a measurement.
{"formula": "VN", "space_group": "Fm-3m", "property": "sound speeds, the Debye temperature, and rough estimates of the thermal conductivity", "method": {"name": "Christoffel's equation for sound, starting from the crystal as relaxed in SCAN", "program": "VASP 6.6.1", "in_general": "The elastic constants, from strained cells in the ground state's own method, give the speeds and the Debye temperature. Cahill's model gives the conductivity of a glass, and Slack's formula a rough one for the crystal, with no scattering calculated and the anharmonicity guessed from Poisson's ratio. In our test on 51 measured crystals, with r²SCAN's elastic constants, Slack's was typically off by a factor of 2.6, either way. The ground state's own program gives the stresses. Our own scripts fit the elastic constants to them, and apply the published formulas."}, "caution": "Some of these results are doubtful; see the notes after them.", "values": {"longitudinal_sound_speed_of_a_polycrystal_in_km/s": null, "shear_sound_speed_of_a_polycrystal_in_km/s": null, "Debye_mean_of_the_sound_speeds_in_km/s": null, "highest_sound_speed_in_any_direction_in_km/s": null, "lowest_sound_speed_in_any_direction_in_km/s": null, "acoustic_impedance_of_a_polycrystal_in_MRayl": null, "Debye_temperature_from_the_elastic_constants_in_K": null, "least_lattice_thermal_conductivity_at_300_K_by_Cahill's_model_in_W/(m_K)": null, "lattice_thermal_conductivity_at_300_K_by_Slack's_formula_in_W/(m_K)": null}, "structure": {"cell": {"a": 4.151}, "sites": [["V", "4a", 0, 0, 0], ["N", "4b", 0.5, 0.5, 0.5]], "relaxed_in": "SCAN", "starting_structure": "a measured one from the Crystallography Open Database"}, "notes_on_the_results": {"notes": ["Sound, from the elastic constants by VASP's SCAN: not settled. A strained cell lies 2.4 meV per atom lower than it would if its stress were linear in the strain, so the stresses give no reliable elastic constants. That can happen where a strain lets an open shell's orbitals or spins settle into another state, or where the crystal is near an instability."]}, "run_times": {"this_calculation": ["The learned potential PET-OMat, finite-difference Hessian to precondition DFT's relaxation, 5 runs (4 atoms): 1 s each on 4 vCPUs (Intel Xeon), summing to 5 s.", "VASP, SCAN relaxation in a fixed cell for the elastic constants, 4 runs (4 atoms, 10,625 k-points, spin-polarised, 1 step): 8.2 to 27 min each on 32 vCPUs, summing to 70 min.", "VASP, SCAN relaxation in a fixed cell for the elastic constants (4 atoms, 10,625 k-points, spin-polarised, 1 step): 13 min on 16 vCPUs (AMD EPYC).", "Together these used 41 vCPU-hours."]}}